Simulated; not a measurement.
{"material": "A free film of monoclinic (P2₁/c) Hf0.5Zr0.5O2 with (010) faces, 6 layers of cations thick, at its crystal's own lattice, with 4 × (H2O taken up) on each face of the cell", "series": ["A free film of Hf0.5Zr0.5O2 with faces that come from the fluorite cube's {100}, 6 layers of cations thick, at its crystal's own lattice, with 4 × (H2O taken up) on each face of the cell. What changes is the phase and its face.", "A free film of monoclinic (P2₁/c) Hf0.5Zr0.5O2 with (010) faces, 6 layers of cations thick, at its crystal's own lattice, with both faces ended alike. What changes is the ending.", "A free film of a compound in the phase monoclinic (P2₁/c) with (010) faces, 6 layers of cations thick, at its crystal's own lattice, with 4 × (H2O taken up) on each face of the cell. What changes is the compound.", "A free film of monoclinic (P2₁/c) Hf0.5Zr0.5O2 with (010) faces, 6 layers of cations thick, at its crystal's own lattice, with n × (H2O taken up) on each face of the cell. What changes is the number n."], "method": "Plane-wave PAW DFT in VASP 6.6.1, with static nuclei and a 600 eV cutoff, on a neutral periodic film of Zr6Hf6O32H16 with 14 Å of vacuum and a dipole correction. It was cut from the crystal's r²SCAN+rVV10 structure (indexed on a cell of 5.107, 5.209 and 5.268 Å at 90.0°, 99.2° and 90.0°), with a face of 5.107 × 5.268 Å at 80.8°. Hf and Zr fill alternate planes, which cross the film. Energies are on a 2×2 k-mesh that is shifted off Γ. Levels are on a 2×2 one with Γ, which can miss a band's edge, and so are HSE06's energies, as differences from r²SCAN+rVV10's. One-shot HSE06 is HSE06's energy and levels on r²SCAN+rVV10's orbitals, without self-consistency. There is no vibrational energy, substrate or electrode. The learned potential PET-MAD, with an electrostatic term of ours, relaxed 1533 arrangements of a face on 1 cut of the crystal, with the inside held, and then 48 whole films. It also relaxed 1 start made from the forms that like films take at another thickness or strain, in a smaller cell or in a like compound, or from its own with Hf and Zr exchanged. With steps from PET-MAD, r²SCAN+rVV10 relaxed 3 structures, and this is the lowest that keeps the phase. The others ended +0.05 and +0.05 eV from it. No larger cell was searched, and no other phase unless this film or a like one fell into it. Every atom was free, with no symmetry. The other functionals' values are single points on that structure and on its crystal's. By our own marks, a film keeps its phase if at most a twentieth of its middle layers' bonds break, as few are new, and as vectors they lie within 0.42 Å of the crystal's on average. A bond that moves by over 1.2 Å counts as broken.", "known_errors": ["r²SCAN+rVV10's adsorption energies of water, with no vibrations, against 10 heats measured on oxides' powders: 39% off on average (our mark is 25%), and 10 are too large in size; the changes between them are 59% off (mark 50%), and 26 of 33 go the right way. This missed our marks.", "r²SCAN+rVV10's adsorption energies of water and ammonia, with no vibrations, against 6 from thermal desorption off single faces of TiO2 and MgO: 24% off on average (our mark is 25%), and 5 are too large in size; the changes between them are 40% off (mark 50%), and 6 of 6 go the right way. This met our marks.", "r²SCAN+rVV10's surface energies with water, against 7 measured on powders: 62% off on average (our mark is 25%), and 0 are too large in size; the changes between them are 92% off (mark 50%), and 13 of 17 go the right way. This missed our marks.", "The crystals' ionisation energies in HSE06, one-shot or self-consistent, against 9 from photoemission on oxides and GaN: 7% off on average (our mark is 10%), and 3 are too large in size; the changes between them are 71% off (mark 50%), and 24 of 27 go the right way. This missed our marks.", "A search with twice the effort, from another seed, found a lower form, by over 0.02 J/m², in 3 of 34 films with an ending or moved ions that keep their phase. The largest gain was 0.09 J/m², or 8% of their mean surface energy.", "The records give the forms so found, but a film with no such start may have missed as much.", "With hydrogen on the faces, the levels depend on which of several nearly tied arrangements is lowest. In 33 of our first 94 watered films with several forms, those within 0.1 eV of each other differed by over 0.5 eV in the vacuum's step, and by up to 1.9 eV, or 30% of an ionisation energy.", "In PBEsol, Quantum ESPRESSO's energies for each area differ from VASP's by 1.1% on average, in 82 of our bare films.", "On average over the 306 of our bare Hf0.5Zr0.5O2 films that had both, one-shot HSE06 differs from self-consistent HSE06 by 0.2% in the energy for each area, +0.05 eV (+0.6%) in the ionisation energy and +0.13 eV (+2.4%) in the gap."], "doubts": ["Some of these results are doubtful; see the notes after them."], "thickness_at_the_crystal's_density_nm": 1.56, "r²SCAN+rVV10_phase": "Of the 42 bonds that its middle has as cut, it has broken 0, and it has made 0 new. As vectors they lie 0.01 Å from the crystal's. The coordination there is 6.7. So it keeps its phase.", "energies": {"about": "The film's energy over that of its crystal and the gases, for the area of its two faces, so it's their mean. The cell takes up 8 H2O, as free molecules at 0 K.", "surface_energy_J_per_m2": {"r²SCAN+rVV10": -1.082, "r²SCAN": -0.994, "PBEsol": -1.117, "LDA": -1.788, "one-shot HSE06": -0.745, "HSE06": -0.759}, "the_compound's_usual_phase": "monoclinic (P2₁/c)", "the_film's_energy_over_that_phase's_crystal_and_the_gases_meV_per_cation": {"r²SCAN+rVV10": -298.8, "r²SCAN": -274.7, "PBEsol": -308.7, "LDA": -494.1, "one-shot HSE06": -205.9, "HSE06": -209.6}, "coverage": "15.06 × (H2O taken up) per nm²", "energy_of_the_change_from_the_bare_film_eV": {"for": "each (H2O taken up)", "r²SCAN+rVV10": -1.148, "r²SCAN": -1.019, "PBEsol": -1.042, "LDA": -1.424, "one-shot HSE06": -0.871, "HSE06": -0.876, "methods_agree_on_the_sign": "yes"}}, "r²SCAN+rVV10_stress": {"about": "The film's stress beyond its crystal's, as the mean of its two faces. It's positive where a face would shrink, and x is along the cell's first axis.", "surface_stress_N_per_m": {"xx": -0.54, "yy": -1.29, "xy": -0.33}}, "levels_eV": {"the_top's_vacuum_over_the_bottom's": {"r²SCAN+rVV10": -1.18, "r²SCAN": -1.18, "PBEsol": -1.17, "LDA": -1.21, "HSE06": -1.21}, "about_the_edges": "Against the vacuum beside each face. The film's own edges are its last filled and first empty levels, wherever in the film they lie. The crystal's edges are those of the bulk, placed by the mean potential at the middle layers' cations, so they leave out surface states and confinement.", "the_film's_own_edges": {"r²SCAN+rVV10": {"top": {"ionisation_energy": 5.71, "electron_affinity": 1.29}, "bottom": {"ionisation_energy": 6.89, "electron_affinity": 2.47}, "gap": 4.41}, "one-shot HSE06": {"top": {"ionisation_energy": 6.45, "electron_affinity": 0.85}, "bottom": {"ionisation_energy": 7.63, "electron_affinity": 2.03}, "gap": 5.6}, "HSE06": {"top": {"ionisation_energy": 6.45, "electron_affinity": 0.94}, "bottom": {"ionisation_energy": 7.67, "electron_affinity": 2.16}, "gap": 5.51}}, "the_crystal's_edges": {"r²SCAN+rVV10": {"top": {"ionisation_energy": 5.63, "electron_affinity": 1.37}, "bottom": {"ionisation_energy": 6.81, "electron_affinity": 2.55}, "gap": 4.27}, "one-shot HSE06": {"top": {"ionisation_energy": 6.37, "electron_affinity": 0.92}, "bottom": {"ionisation_energy": 7.55, "electron_affinity": 2.1}, "gap": 5.45}, "HSE06": {"top": {"ionisation_energy": 6.37, "electron_affinity": 1.02}, "bottom": {"ionisation_energy": 7.59, "electron_affinity": 2.24}, "gap": 5.35}}, "change_in_the_crystal's_ionisation_energy_from_the_bare_film_as_the_faces'_mean": {"r²SCAN+rVV10": -1.94, "one-shot HSE06": -1.93, "HSE06": -1.93, "methods_agree_on_the_sign": "yes"}}, "r²SCAN+rVV10_structure": {"about": "Coordinations are Hoppe's effective ones, with their weighted bond lengths. An anion's charge is Bader's, with its hydrogens'. A face's anions are those down to 1.2 Å under its outer layer of cations.", "space_group_within_0.05_A": "P1", "its_cut_leaves_two_like_faces": true, "the_crystal": {"coordination": 6.7, "bond_A": 2.134, "bader_charge_e": 2.66, "anions": ["4 O on 3 cations at 2.09 Å, -1.31 e", "4 O on 4 cations at 2.20 Å, -1.36 e"]}, "layers_of_cations_from_the_top": {"coordination": [6.8, 6.8, 6.7, 6.8, 6.7, 6.8], "bond_A": [2.129, 2.135, 2.134, 2.134, 2.135, 2.137], "bader_charge_e": [2.69, 2.66, 2.66, 2.66, 2.66, 2.68]}, "spacings_between_them_A": [2.613, 2.606, 2.604, 2.607, 2.613], "their_changes_from_the_crystal's_percent": [0.3, 0.1, 0.0, 0.1, 0.3], "each_face's_anions_and_any_foreign_ones_inside": {"top": ["1 O on 3 cations at 2.10 Å, -1.31 e", "1 OH on 1 cation at 2.06 Å, -0.67 e", "3 OH on 2 cations at 2.14 Å, -0.68 e", "2 OH2 on 0 cations, -0.01 e"], "bottom": ["1 O on 3 cations at 2.10 Å, -1.31 e", "1 OH on 1 cation at 2.10 Å, -0.68 e", "3 OH on 2 cations at 2.15 Å, -0.68 e", "2 OH2 on 0 cations, -0.00 e"]}, "cell_A": [[5.107, 0.0, 0.0], [0.842, 5.201, 0.0], [0.0, 0.0, 35.7]], "fractional_positions": {"H": "0.0098 0.6560 0.8036; 0.4140 0.3661 0.7861; 0.7271 0.3564 0.7838; 0.0552 0.5654 0.7622; 0.5399 0.0527 0.7307; 0.5555 0.4391 0.7297; 0.8756 0.7361 0.7174; 0.1022 0.3131 0.7074; 0.7335 0.3453 0.2622; 0.0653 0.7081 0.2572; 0.5533 0.9496 0.2472; 0.1082 0.0687 0.2364; 0.5386 0.6362 0.2277; 0.0654 0.4758 0.2162; 0.7017 0.7435 0.1971; 0.2114 0.6823 0.1963", "O": "0.0453 0.5013 0.7890; 0.5760 0.2867 0.7735; 0.0598 0.6502 0.7202; 0.5742 0.9611 0.7072; 0.5465 0.4751 0.7028; 0.0657 0.1570 0.6949; 0.9319 0.8364 0.6479; 0.4454 0.5247 0.6355; 0.4447 0.0163 0.6334; 0.9233 0.3398 0.6201; 0.0717 0.6679 0.5743; 0.5540 0.9825 0.5630; 0.5529 0.4867 0.5602; 0.0780 0.1663 0.5472; 0.9288 0.8385 0.5015; 0.4477 0.5248 0.4898; 0.4485 0.0205 0.4874; 0.9235 0.3407 0.4744; 0.0732 0.6688 0.4288; 0.5536 0.9834 0.4169; 0.5531 0.4875 0.4141; 0.0766 0.1663 0.4017; 0.9265 0.8368 0.3563; 0.4435 0.5237 0.3436; 0.4459 0.0232 0.3415; 0.9294 0.3397 0.3282; 0.0758 0.6835 0.2843; 0.5552 0.9868 0.2741; 0.5816 0.4752 0.2697; 0.0718 0.2324 0.2489; 0.5212 0.7646 0.2072; 0.0400 0.6529 0.2061", "Hf": "0.2809 0.7883 0.6788; 0.7242 0.7110 0.6041; 0.2783 0.7947 0.5309; 0.7234 0.7127 0.4579; 0.2764 0.7958 0.3852; 0.7126 0.7139 0.3135", "Zr": "0.7146 0.2075 0.6633; 0.2759 0.2949 0.5916; 0.7243 0.2125 0.5188; 0.2776 0.2949 0.4459; 0.7254 0.2132 0.3726; 0.2795 0.2927 0.2979"}}, "notes_on_the_results": {"doubts": ["Some of its molecules are on no cation, and can turn at little cost, so its levels and the vacuum's step are those of just one of many nearly tied arrangements."]}, "run_times": ["a crystal's r²SCAN+rVV10 relaxation in VASP, with steps from PET-MAD (12 atoms): 255 s on 16 vCPUs (AMD EPYC).", "a search of the faces with the learned potential PET-MAD, 5 runs (36 to 60 atoms): 128 to 1,222 s each on 16 vCPUs (AMD EPYC, Intel Xeon).", "a film's r²SCAN+rVV10 relaxation in VASP, with steps from PET-MAD, 4 runs (36 to 60 atoms): 516 to 901 s each on 16 vCPUs (AMD EPYC, Intel Xeon).", "relaxations with the learned potential PET-MAD, 4 runs (36 to 60 atoms): 21 to 35 s each on 8 vCPUs (AMD EPYC, Intel Xeon).", "a film's single points in VASP, in r²SCAN+rVV10, r²SCAN, PBEsol and the LDA, with Bader's charges by critic2, 2 runs (36 to 60 atoms): 613 to 983 s each on 16 vCPUs (AMD EPYC, Intel Xeon).", "a film's one-shot HSE06 single point in VASP, after one in r²SCAN+rVV10, 2 runs (36 to 60 atoms): 365 to 688 s each on 16 vCPUs (AMD EPYC).", "a film's HSE06 single point in VASP, after one in r²SCAN+rVV10, 2 runs (36 to 60 atoms): 1,974 to 5,175 s each on 32 vCPUs (AMD EPYC).", "a crystal's single points in VASP, in r²SCAN+rVV10, r²SCAN, PBEsol and the LDA, with Bader's charges by critic2 (12 atoms): 145 s on 8 vCPUs (Intel Xeon).", "a crystal's one-shot HSE06 single point in VASP, after one in r²SCAN+rVV10, 2 runs (12 atoms): 94 to 210 s each on 8 vCPUs (AMD EPYC, Intel Xeon).", "a crystal's HSE06 single point in VASP, after one in r²SCAN+rVV10 (12 atoms): 1,157 s on 16 vCPUs (AMD EPYC).", "a crystal's single points in VASP, in r²SCAN+rVV10, r²SCAN, PBEsol and the LDA, with Bader's charges by critic2 (12 atoms): 322 s on 16 vCPUs (AMD EPYC).", "a crystal's HSE06 single point in VASP, after one in r²SCAN+rVV10 (12 atoms): 929 s on 32 vCPUs (AMD EPYC).", "a molecule's r²SCAN+rVV10 relaxation in VASP, and its single points in the other functionals (3 atoms): 457 s on 16 vCPUs (AMD EPYC)."]}